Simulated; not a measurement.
{"formula": "Ba2Sr2Bi2Se", "space_group": "I4/mmm", "property": "refractive index and optical absorption", "method": {"name": "r²SCAN+rVV10 by independent particles, moved to HSE06's gap, without excitons, local fields, phonons or spin–orbit coupling", "program": "dft", "known_error": "In our test on PbTe, whose gap spin–orbit coupling nearly closes, this method falsely made it a solar cell of 28% efficiency."}, "notes": ["The onsets share the error of HSE06's gap. In our tests on 56 compounds of Tl, Pb or Bi, HSE06 without spin–orbit coupling missed the measured gap by 0.5 eV on average, and was usually too wide.", "The remaining notes are on the crystal's structure and ground state.", "The ground state's two gaps alone don't show whether spin–orbit coupling has inverted the bands.", "Without spin–orbit coupling, the gap in r²SCAN+rVV10 of a compound of Pb, Bi or Po can be far wider than the real one, as it is in PbTe and Bi₂Te₃.", "With spin–orbit coupling a gap in r²SCAN+rVV10 is usually too narrow, unless the bands are inverted, so it needn't be nearer the real one than the gap without."], "caution": "Some of these results are doubtful; see the notes after them.", "structure": {"cell": {"a": 5.645, "c": 18.354}, "sites": [["Ba", "4e", 0, 0, 0.178], ["Sr", "4c", 0, 0.5, 0], ["Bi", "4e", 0, 0, 0.3706], ["Se", "2a", 0, 0, 0]], "relaxed_in": "r²SCAN+rVV10", "starting_structure": "a calculated one from the Alexandria database"}, "values": {"refractive_index_at_long_wavelengths": 3.11, "electronic_permittivity": 9.67, "refractive_index_at_589_nm": 3.63, "refractive_index_at_589_nm_by_polarisation": {"across c": 3.57, "along c": 3.81}, "birefringence_at_long_wavelengths": 0.176, "birefringence_at_589_nm": 0.245, "abbe_number": null, "onset_of_direct_absorption_at_1_per_μm_eV": 1.02, "onset_above_band_gap_eV": 0.07, "onset_of_direct_absorption_at_10_per_μm_eV": 1.61, "direct_absorption_at_589_nm_per_μm": 30, "efficiency_of_an_ideal_solar_cell_0.5_μm_thick_by_direct_absorption_percent": 28.7}, "ground_state": {"method": "r²SCAN+rVV10", "program": "dft", "energy_above_hull_meV_per_atom": 89, "magnetic_order": "none"}, "notes_on_the_results": {"notes": ["Spin–orbit coupling takes much of HSE06's gap, so this spectrum, which lacks it, may be far from the real one.", "Every transition is moved up by 0.03 eV, which makes the least direct gap 0.96 eV, as in HSE06. That is also its band gap, to within 0.02 eV.", "The transition across r²SCAN+rVV10's least direct gap, at Γ, is allowed: its Kane energy 2|p|²/m is 1.98 eV, as a mean over polarisations (0.00 across c and 5.9 along c).", "The polarisations' onsets lie close together: their spread, from where one reaches 1 per μm to where all do, is 0.01 eV.", "Up to 8 eV, the mean ε₂, smoothed by 0.1 eV, has peaks of 9.9 at 2.2 eV, 11 at 3.5 eV and 2.3 at 7.5 eV.", "Light of 589 nm lies above the direct gap, so the index there is the real part of a complex one, which we haven't tested and which can change fast with the wavelength. The mean index doesn't rise from 656 nm to 486, where it is 3.63 and 3.36, so it has no Abbe number.", "Sunlight (AM1.5G) offers 51.0 mA/cm² above the band gap of 0.95 eV, of which a film 500 nm thick on a mirror, with no reflection at its front, absorbs 47.3. With only the radiative loss of a perfect absorber with that gap, a film's efficiency would be 28.7%.", "Spin–orbit coupling, which is left out, narrows the least direct gap by 0.46 eV, and may move the onsets by as much. A solar cell's efficiency could be far from this one.", "Spin–orbit coupling may invert these bands, which would make this spectrum's edge false."]}, "run_times": {"this_property": ["HSE06 single point with band energies (7 atoms, 75 k-points, bands at 3 k-points): 21 s on 16 vCPUs (AMD EPYC).", "r²SCAN+rVV10 single point with independent-particle optics (7 atoms, 147 k-points, 112 bands, k·p interpolation between the k-points): 57 s on 4 vCPUs (AMD EPYC).", "r²SCAN+rVV10 single point with independent-particle optics (7 atoms, 147 k-points, 1 k-point for the optics, 34 empty bands): 31 s on 4 vCPUs (AMD EPYC).", "Together these used 11 vCPU-minutes."]}}